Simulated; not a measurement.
{"formula": "Sc0.75Mn0.25Se", "space_group": "Fm-3m", "property": "random alloy", "of": {"alloy": "Sc1-xMnxSe", "x": 0.25}, "method": {"name": "r²SCAN on a special quasirandom cell of 64 atoms, at 0 K and without the entropy of mixing", "program": "The DFT code, and icet 4.0 for the arrangement", "known_error": "We have no test on such alloys, and in our tests on eight alloys of two metals, the mixing energy missed the measured or fitted one by 17 meV per atom on average, and by 48 in Cu–Au."}, "notes": ["The cell's spins were started in the antiferromagnetic order that was found for MnSe. No other start was tried, so a lower state may exist, and a real alloy's spins may be disordered. The mixing energy is taken from each end member's own lowest state, which for ScSe has no moments.", "In our tests on metals, r²SCAN made strong magnets' moments 14% too large on average, and gave moments to many that have no magnetic order, which can also shift a mixing energy.", "Without a U, r²SCAN's gap in a compound with moments on an open d shell can be several times too narrow, or missing.", "The distances are means over each shared site's 6 nearest atoms."], "values": {"mixing_energy_meV_per_atom": 10.5, "interaction_parameter_eV_per_shared_site": 0.112, "formation_energy_eV_per_atom": -1.566, "net_spin_moment_μB_per_atom": null, "mean_sizes_of_spin_moments_in_atomic_spheres_μB": {"Mn": 4.27}, "density_g_per_cm3": 5.18, "volume_Å3_per_atom": 20.26, "volume_above_vegards_law_percent": 0.1, "mean_nearest_neighbour_distances_Å": {"Sc–Se": 2.74, "Mn–Se": 2.7}}, "structure": {"cell": {"a": 5.453}, "sites": [[{"Sc": 0.75, "Mn": 0.25}, "4a", 0, 0, 0], ["Se", "4b", 0.5, 0.5, 0.5]], "relaxed_in": "r²SCAN", "starting_structure": "one between the relaxed ScSe and MnSe, both begun in the structure of ScSe, which is a measured one from the Crystallography Open Database"}, "ground_state": {"method": "r²SCAN", "program": "dft", "energy_above_hull_meV_per_atom": 154}, "notes_on_the_results": {"notes": ["The cell has no gap in r²SCAN, so HSE06 wasn't run.", "Among measured and predicted phases the hull is of Sc3Se4 (C2/m) and Mn, and lies 144 meV per atom below the end members in this structure, from which the mixing energy is taken.", "The mixing energy takes the end members on the cell's own k-points, and would be 10.8 meV per atom with them on their usual meshes. In our tests on small cells of metals, the k-points left errors of up to 4 meV per atom in the mixing energy.", "The cell's net moment of 0.28 μB per atom doesn't count as a value, since it depends on how this one arrangement shares the atoms between the two directions of spin.", "The structure is the supercell's average, in ScSe's symmetry, and the atoms lie up to 0.09 Å from its sites. A learned potential took the relaxation's first steps, and DFT finished it.", "The formation energy is relative to antiferromagnetic δ-Mn (lower in r²SCAN than its usual form), hcp Sc (ferromagnetic in r²SCAN, unlike the real metal; the moments lower that metal by about 40 meV per Sc atom) and trigonal Se."]}, "run_times": {"this_property": ["r²SCAN single point, 8 runs: from 3 s (2 atoms, 6×6×6 k-mesh, spin-polarised) to 6 s (4 atoms, 864 k-points, spin-polarised, light settings) on 4 vCPUs (AMD EPYC), summing to 36 s.", "r²SCAN relaxation, 2 runs (2 atoms): 5 s (13×13×13 k-mesh, 4 steps) and 6 s (17×17×17 k-mesh, 2 steps) on 4 vCPUs (AMD EPYC).", "r²SCAN single point with band energies (2 atoms, 10×10×10 k-mesh, bands at 177 k-points): 4 s on 4 vCPUs (AMD EPYC).", "The learned potential PET-OMat, first guess at the structure, which DFT may not use (2 atoms): 8 s on 4 vCPUs (Intel Xeon).", "r²SCAN single point, 15 runs: from 4 s (2 atoms, 11×11×11 k-mesh, spin-polarised, light settings) to 46 s (4 atoms, 1,536 k-points, spin-polarised) on 4 vCPUs (AMD EPYC), summing to 3.0 min.", "r²SCAN single point (64 atoms, 96 k-points, spin-polarised): 8.3 min on 16 vCPUs (AMD EPYC).", "r²SCAN relaxation, 5 runs (spin-polarised): from 8 s (2 atoms, 1,024 k-points, 2 steps) to 19 s (2 atoms, 17×17×17 k-mesh, 4 steps) on 4 vCPUs (AMD EPYC), summing to 57 s.", "r²SCAN relaxation (64 atoms, 36 k-points, spin-polarised, 5 steps): 7.8 min on 16 vCPUs (AMD EPYC).", "r²SCAN single point with band energies, 2 runs (4 atoms, 500 k-points, spin-polarised): 7 s (bands at 8 k-points) and 11 s (bands at 99 k-points) on 4 vCPUs (AMD EPYC).", "The learned potential PET-OMat, relaxations of the shaken end members, with the choice of their supercell (64 atoms): 42 s on 4 vCPUs (AMD EPYC).", "icet and the learned potential PET-OMat, search for a special quasirandom structure, and its relaxation to start DFT from (64 atoms): 39 s on 4 vCPUs (Intel Xeon).", "r²SCAN relaxation, unconverged (64 atoms, 36 k-points, spin-polarised, 6 steps): 12 min on 16 vCPUs (AMD EPYC).", "Together these used 7.9 vCPU-hours.", "Its runs, timed or not, include those on its pure end members."]}}